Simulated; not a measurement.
{"formula": "Cs2CeScSe4", "space_group": "P-3m1", "property": "magnetic ground state among collinear orders", "method": {"name": "r²SCAN+rVV10", "program": "dft", "known_error": "On compounds of Ce, Yb and the actinides in our tests, it told rightly whether a magnet has a net moment or is an antiferromagnet in 29 of 41, and gave moments to 30 of 43 that have no magnetic order. Its competing phases and elements may have used any of our builds. Put on one zero, their energies agreed within 0.13 meV per atom in nine of ten, but about one magnetic run in fifty ended in another state."}, "notes": ["The moments are spins alone, and a site's is that within a sphere whose radius is about 0.4 of its atom's shortest bond.", "r²SCAN leaves the 4f electron of trivalent Ce at the Fermi level, which can make an insulator a metal. A partly filled 4f shell has several states in r²SCAN, and a calculation can end in one that is up to 0.1 eV per atom above the lowest.", "Beside the open 4f shell of trivalent Ce, Eu or Yb, the gap in r²SCAN+rVV10 usually opens at the 4f levels, and was 4 to 8 times too narrow in our tests on five oxides.", "The moment on Ce is the spin alone, without the orbital moment, which opposes the spin and is usually larger."], "caution": "Some of these results are doubtful; see the notes after them.", "structure": {"cell": {"a": 4.206, "c": 16.564}, "sites": [["Cs", "2d", "1/3", "2/3", 0.2586], ["Ce", "1a", 0, 0, 0], ["Sc", "1b", 0, 0, 0.5], ["Se", "2d", "1/3", "2/3", 0.5842], ["Se", "2d", "1/3", "2/3", 0.8981]], "relaxed_in": "r²SCAN+rVV10", "starting_structure": "a calculated one from the Open Quantum Materials Database"}, "values": {"magnetic_order": "ferromagnetic", "kind_of_order_is_decided_in_this_method": false, "net_moment_μB_per_formula_unit": 1.0, "magnetisation_T": 0.046, "site_moments_μB": {"Ce": 1.0}, "list_of_orders": [{"order": "spins opposed in none of the Ce–Ce pairs at 4.21 Å, none at 7.29 Å and all at 16.56 Å", "energy_meV_per_magnetic_atom": -193}, {"order": "spins opposed in 2/3 of the Ce–Ce pairs at 4.21 Å, 2/3 at 7.29 Å and all at 16.56 Å", "energy_meV_per_magnetic_atom": -2.3}, {"order": "spins opposed in 2/3 of the Ce–Ce pairs at 4.21 Å, 2/3 at 7.29 Å and none at 16.56 Å", "energy_meV_per_magnetic_atom": -2.2}, {"order": "parallel spins", "energy_meV_per_magnetic_atom": 0}]}, "ground_state": {"method": "r²SCAN+rVV10", "program": "dft", "energy_above_hull_meV_per_atom": 31}, "notes_on_the_results": {"notes": ["By their coarse meshes of k-points, the list's energies can be several meV off.", "The magnetic order is undecided, since the lowest states are too close to rank with confidence. One of them has opposed spins and no net moment, and the values are for another.", "This is the lowest state found from six collinear starts. The list's distances and energies, per Ce, are from rougher runs with fewer k-points, on the structure relaxed from parallel spins. With the full k-points, and relaxed only where that promised a gain, the best other state lies within 0.1 meV per Ce of it. The list leaves out further states, from +0.2 up.", "The rougher runs and the final ones disagree by far more than their k-points explain, so they probably reached different fillings of the orbitals. So the differences from parallel spins in the list aren't couplings of the spins, and the order is in doubt."]}}